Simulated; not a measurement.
{"material": "amorphous SiO₂/largely crystalline HfO₂ with an oxide layer of 75% Ac and 25% Pm", "family": "dipole layers between amorphous silica and largely crystalline hafnia", "design": {"dopant": "Ac", "codopant": "Pm", "share": 25}, "added_cations_1e14_per_cm2": {"Ac": 5.44, "Pm": 1.81}, "method": "Learned potentials made this structure. NEP89 quenched the two films, and PET-MAD relaxed them, and then, with every mass set to 25 u, melted the middle of the stack at 5000 K, held it at 3200 K for 4.5 ps, cooled it to 1400 K in 9 ps and then to 100 K, and relaxed it. r²SCAN in our DFT code at 500 eV (PAW, Γ point, dipole correction) then relaxed it for up to 12 steps, towards 0.12 eV/Å. Atoms tagged 0 stayed where the potentials put them, and those tagged 2 moved as one body. The undoped stacks' and crystalline oxides' values were calculated beforehand in our DFT code, with the same PAW files. A threshold shift is the vacuum step of a blank, which is the same stack with a layer of HfO₂, less this stack's. The learned potential is poor for open 4f shells, so it melted La in place of Pm, and only the DFT relaxation tells the two apart. There Pm is trivalent, with its 4f electrons held in the core, so their levels are left out of the gap.", "check_against_measurements": "This method missed its check: for six elements, differences between mean shifts were 0.32 V off, where 0.25 was allowed and predicting no change gives 0.44. That supports a large change's direction, and not its size. The other quantities are unchecked. No measured shift was compared for Ac. No measured shift was compared for Pm.", "limits": "There is no silicon channel, gate metal or fixed charge, and the layer was put at the interface by hand. The potentials have no explicit long-range electrostatics. PET-MAD's energies favour large dipoles more than r²SCAN's do, so it probably exaggerates differences between layers. The slab's free faces can set its gap. The melt's height is fixed by an assumed volume for each oxide, which the added thickness mostly repeats.", "note": "This is one small glass. Its step scatters from glass to glass by 0.6 to 1.2 V, depending on the layer, so only the mean of many is a prediction. A state's shares are as our DFT code divides it among the atoms, and another division would give other shares.", "caution": "Some of these results are doubtful; see the notes after them.", "zero_of_the_shifts": "The blank only adds HfO₂ to HfO₂, which should shift nothing, yet its vacuum step lies 0.26 ± 0.05 V from that of the stack with no layer, for an unknown cause. So the zero of these shifts is unsure by about that much, and those from the blank were mostly more negative than the measured ones.", "threshold_shift_of_all_cells_V": {"mean": -0.536, "standard_error": 0.059, "cells": 127, "mean_from_the_stack_with_no_layer": -0.267}, "r2SCAN": {"vacuum_step_hafnia_less_silica_eV": -2.215, "slab_gap_eV": 3.645, "highest_filled_state_shares": {"O": 0.95, "Si": 0.04, "Hf": 0.0, "Ac": 0.0, "Pm": 0.01}, "lowest_empty_state_shares": {"O": 0.4, "Si": 0.0, "Hf": 0.6, "Ac": 0.0, "Pm": 0.0}, "threshold_shift_V": 0.592, "largest_force_left_eV_per_angstrom": 0.074, "dopants": {"Ac": {"effective_coordination_number": 6.31, "oxygen_bond_angstrom": 2.569, "share_of_its_oxygens_on_Si": 0.42, "share_of_its_oxygens_on_Hf": 0.65}, "Pm": {"effective_coordination_number": 5.34, "oxygen_bond_angstrom": 2.378, "share_of_its_oxygens_on_Si": 0.92, "share_of_its_oxygens_on_Hf": 0.17}}, "Si_O_Si_bridges": 39, "oxygens_on_one_Si": 18, "O_O_bonds": 0}, "structure_from_the_learned_potentials": {"cell_angstrom": [10.5, 10.5, 29.0], "elements": "O Si O Si O O O Si Si Si Si O O O O O O O Si O O O O O O O O Si Si O O O Si Si Si Si O O O O O Si O Si Si O O Si O O O Si Si Si O O Si O O O O O O O O O O Si Si O O Si O O O O Hf O Hf O Hf O O O O O O O Hf O O O O Hf O Hf Hf Hf Hf Hf O O O O O O O O Hf Hf O O O O O O O O Hf Hf O O Hf O Hf O O Hf O Hf O Hf O O Hf O Hf O Hf Hf O Hf O O Ac Ac O O Pm O O O Ac O O Ac O Ac Ac Pm O O O O", "tags": "11100011011101111000110011011101001011001111000111100000000100000100000112211211111112122112122122112222121111211122211212222222211211212212112211111111111111111111", "positions_angstrom": [[3.52, 7.398, 11.714], [2.761, 2.357, 14.728], [6.216, 2.872, 9.157], [8.991, 2.382, 6.161], [5.299, 9.043, 7.06], [9.316, 6.219, 5.075], [0.418, 6.083, 15.554], [4.501, 1.02, 12.762], [4.609, 7.704, 7.643], [0.946, 1.925, 9.473], [5.987, 4.229, 9.983], [2.278, 9.816, 10.474], [9.418, 9.768, 7.423], [0.078, 0.642, 9.926], [6.155, 7.323, 11.551], [10.386, 3.137, 9.201], [4.395, 4.757, 9.652], [3.86, 3.095, 7.948], [1.38, 1.75, 6.52], [6.755, 5.609, 5.068], [1.402, 1.598, 14.331], [4.557, 7.509, 9.245], [10.026, 8.776, 5.074], [5.055, 3.831, 5.809], [7.981, 1.31, 10.217], [3.873, 10.31, 13.598], [8.08, 2.36, 7.515], [4.841, 7.839, 10.826], [0.278, 4.508, 9.955], [9.742, 5.646, 9.477], [10.437, 7.407, 7.273], [4.13, 1.197, 11.171], [5.292, 5.45, 5.741], [2.692, 6.386, 6.092], [3.753, 10.45, 10.181], [8.342, 5.941, 8.701], [5.95, 3.953, 11.599], [7.096, 5.338, 9.569], [0.071, 2.704, 6.434], [8.96, 0.892, 5.457], [1.902, 4.78, 9.532], [7.934, 9.234, 15.591], [4.333, 5.671, 13.517], [0.651, 9.757, 10.523], [9.948, 10.167, 5.924], [8.339, 5.241, 7.26], [8.464, 3.611, 5.242], [7.318, 1.702, 8.809], [8.093, 5.292, 16.746], [6.747, 8.926, 14.502], [3.761, 2.408, 13.369], [4.161, 2.634, 6.426], [5.199, 0.071, 7.575], [8.218, 5.172, 5.641], [0.951, 0.298, 5.922], [2.693, 2.35, 5.755], [10.4, 7.28, 5.642], [2.547, 5.174, 7.185], [3.906, 0.121, 8.554], [10.465, 8.598, 9.617], [8.208, 7.57, 8.542], [5.4, 6.366, 7.108], [3.919, 6.022, 5.058], [6.625, 0.3, 8.283], [1.715, 1.569, 8.084], [1.987, 2.356, 10.594], [4.995, 1.237, 6.449], [9.597, 8.398, 8.272], [3.162, 4.442, 8.513], [3.12, 7.67, 6.986], [1.366, 6.71, 5.24], [3.149, 6.744, 13.18], [6.2, 4.742, 18.445], [1.836, 9.828, 23.938], [1.837, 6.33, 23.942], [1.827, 5.85, 13.005], [4.474, 4.571, 19.595], [1.835, 2.827, 23.938], [6.909, 10.441, 18.65], [0.317, 6.263, 20.365], [4.058, 1.355, 19.882], [0.035, 4.774, 18.158], [8.666, 2.174, 13.172], [8.344, 6.659, 19.024], [3.084, 10.129, 19.509], [4.241, 4.58, 21.929], [8.508, 9.645, 19.501], [9.491, 4.585, 21.927], [2.987, 8.078, 23.514], [5.552, 10.047, 20.253], [0.402, 9.654, 20.283], [9.495, 8.077, 21.929], [5.228, 6.44, 20.198], [2.984, 1.078, 23.511], [6.762, 1.08, 22.125], [9.735, 6.341, 17.047], [0.401, 9.828, 22.409], [5.652, 6.329, 22.413], [4.465, 8.302, 19.65], [9.637, 7.96, 19.844], [9.488, 1.084, 21.926], [1.516, 4.58, 22.124], [9.528, 9.832, 23.877], [9.526, 2.832, 23.878], [6.002, 8.469, 18.307], [9.529, 6.329, 23.884], [8.096, 1.66, 19.002], [3.039, 7.79, 14.431], [1.623, 9.482, 18.208], [1.242, 4.534, 19.704], [6.766, 4.581, 22.123], [5.321, 6.768, 16.151], [8.103, 4.826, 13.517], [5.272, 1.243, 18.138], [4.238, 1.079, 21.928], [7.088, 6.329, 23.941], [4.278, 9.83, 23.886], [9.242, 9.734, 14.81], [6.978, 3.16, 13.276], [8.233, 1.08, 23.51], [2.784, 5.57, 19.111], [4.278, 6.327, 23.882], [8.238, 8.079, 23.512], [1.521, 8.079, 22.122], [2.984, 4.577, 23.512], [7.085, 2.831, 23.939], [6.768, 8.078, 22.124], [5.648, 2.831, 22.412], [7.087, 9.828, 23.939], [9.868, 0.9, 19.683], [0.226, 7.939, 18.09], [5.649, 9.828, 22.413], [5.526, 2.865, 20.311], [0.073, 2.823, 20.247], [0.398, 2.83, 22.409], [2.904, 3.0, 19.808], [8.236, 4.58, 23.512], [1.512, 1.079, 22.122], [5.199, 2.742, 16.719], [0.4, 6.33, 22.413], [3.777, 1.676, 15.833], [6.705, 6.551, 17.557], [4.243, 8.085, 21.931], [4.275, 2.829, 23.881], [8.227, 4.09, 19.606], [6.524, 6.57, 13.731], [7.216, 10.286, 16.652], [0.047, 9.641, 12.013], [8.241, 0.22, 12.104], [3.285, 8.02, 18.086], [0.496, 0.644, 18.137], [4.032, 4.041, 17.479], [4.545, 9.375, 15.8], [6.195, 3.279, 15.118], [2.348, 3.872, 15.054], [10.446, 4.241, 13.831], [8.203, 7.822, 16.431], [1.078, 9.743, 14.221], [2.87, 5.892, 16.369], [3.025, 4.047, 11.718], [4.902, 9.46, 10.767], [0.339, 4.35, 11.542], [2.186, 9.709, 16.351], [6.104, 1.228, 12.933]]}, "structure_after_r2SCAN": {"cell_angstrom": [10.5, 10.5, 29.0], "elements": "O Si O Si O O O Si Si Si Si O O O O O O O Si O O O O O O O O Si Si O O O Si Si Si Si O O O O O Si O Si Si O O Si O O O Si Si Si O O Si O O O O O O O O O O Si Si O O Si O O O O Hf O Hf O Hf O O O O O O O Hf O O O O Hf O Hf Hf Hf Hf Hf O O O O O O O O Hf Hf O O O O O O O O Hf Hf O O Hf O Hf O O Hf O Hf O Hf O O Hf O Hf O Hf Hf O Hf O O Ac Ac O O Pm O O O Ac O O Ac O Ac Ac Pm O O O O", "tags": "11100011011101111000110011011101001011001111000111100000000100000100000112211211111112122112122122112222121111211122211212222222211211212212112211111111111111111111", "positions_angstrom": [[3.605, 7.285, 11.58], [2.812, 2.586, 14.602], [6.229, 2.883, 9.141], [8.991, 2.382, 6.161], [5.299, 9.043, 7.06], [9.316, 6.219, 5.075], [0.553, 6.42, 15.39], [4.532, 1.272, 12.63], [4.609, 7.704, 7.643], [0.952, 1.977, 9.461], [5.974, 4.247, 9.937], [2.23, 9.92, 10.55], [9.418, 9.768, 7.423], [0.059, 0.696, 9.833], [6.254, 7.463, 11.516], [10.398, 3.195, 9.192], [4.384, 4.781, 9.622], [3.86, 3.095, 7.948], [1.38, 1.75, 6.52], [6.755, 5.609, 5.068], [1.442, 1.899, 14.145], [4.634, 7.54, 9.229], [10.026, 8.776, 5.074], [5.055, 3.831, 5.809], [7.976, 1.296, 10.238], [3.845, 10.584, 13.458], [8.08, 2.36, 7.515], [4.915, 7.894, 10.79], [0.295, 4.557, 9.953], [9.732, 5.676, 9.497], [10.437, 7.407, 7.273], [4.184, 1.327, 11.039], [5.292, 5.45, 5.741], [2.692, 6.386, 6.092], [3.721, 10.514, 10.178], [8.342, 5.941, 8.701], [5.91, 4.046, 11.546], [7.076, 5.359, 9.534], [0.071, 2.704, 6.434], [8.96, 0.892, 5.457], [1.909, 4.834, 9.507], [8.096, 9.658, 15.368], [4.489, 5.891, 13.667], [0.587, 9.829, 10.47], [9.948, 10.167, 5.924], [8.339, 5.241, 7.26], [8.464, 3.611, 5.242], [7.33, 1.691, 8.831], [8.257, 5.739, 16.59], [6.977, 9.311, 14.213], [3.787, 2.676, 13.218], [4.161, 2.634, 6.426], [5.199, 0.071, 7.575], [8.218, 5.172, 5.641], [0.951, 0.298, 5.922], [2.693, 2.35, 5.755], [10.4, 7.28, 5.642], [2.547, 5.174, 7.185], [3.906, 0.121, 8.554], [10.52, 8.61, 9.572], [8.208, 7.57, 8.542], [5.4, 6.366, 7.108], [3.919, 6.022, 5.058], [6.625, 0.3, 8.283], [1.715, 1.569, 8.084], [1.994, 2.415, 10.572], [4.995, 1.237, 6.449], [9.597, 8.398, 8.272], [3.162, 4.442, 8.513], [3.12, 7.67, 6.986], [1.366, 6.71, 5.24], [3.275, 6.821, 13.113], [6.396, 5.378, 18.404], [1.988, 10.312, 23.744], [1.989, 6.814, 23.748], [2.017, 5.826, 12.983], [4.657, 5.032, 19.404], [1.986, 3.311, 23.744], [7.088, 10.882, 18.432], [0.525, 6.757, 20.18], [4.22, 1.822, 19.689], [0.173, 5.232, 18.012], [8.731, 2.315, 13.098], [8.539, 7.164, 18.843], [3.256, 10.604, 19.319], [4.393, 5.064, 21.735], [8.698, 10.111, 19.299], [9.643, 5.069, 21.733], [3.139, 8.562, 23.32], [5.739, 10.528, 20.081], [0.58, 10.134, 20.109], [9.646, 8.562, 21.735], [5.29, 6.936, 20.073], [3.135, 1.562, 23.317], [6.914, 1.564, 21.931], [9.912, 6.798, 16.853], [0.553, 10.312, 22.215], [5.804, 6.813, 22.219], [4.619, 8.792, 19.469], [9.832, 8.438, 19.64], [9.64, 1.568, 21.732], [1.668, 5.064, 21.93], [9.679, 10.316, 23.683], [9.677, 3.316, 23.684], [6.17, 8.932, 18.148], [9.681, 6.814, 23.69], [8.29, 2.098, 18.734], [3.069, 8.008, 14.221], [1.811, 9.917, 17.983], [1.415, 4.994, 19.517], [6.918, 5.065, 21.929], [5.496, 7.227, 16.02], [8.211, 4.986, 13.318], [5.436, 1.626, 17.969], [4.389, 1.563, 21.734], [7.24, 6.813, 23.747], [4.43, 10.314, 23.692], [9.398, 10.174, 14.611], [7.085, 3.344, 13.126], [8.385, 1.564, 23.316], [2.951, 5.957, 18.826], [4.43, 6.811, 23.688], [8.389, 8.563, 23.318], [1.673, 8.563, 21.928], [3.136, 5.061, 23.318], [7.237, 3.316, 23.745], [6.92, 8.562, 21.93], [5.8, 3.315, 22.218], [7.239, 10.312, 23.745], [10.05, 1.357, 19.454], [0.387, 8.41, 17.886], [5.801, 10.312, 22.219], [5.692, 3.323, 20.118], [0.244, 3.276, 20.056], [0.55, 3.314, 22.215], [3.054, 3.448, 19.654], [8.387, 5.064, 23.318], [1.664, 1.563, 21.928], [5.28, 2.968, 16.462], [0.552, 6.814, 22.219], [3.867, 1.872, 15.652], [6.899, 7.059, 17.404], [4.395, 8.569, 21.737], [4.427, 3.313, 23.687], [8.429, 4.552, 19.303], [6.726, 6.789, 13.724], [7.332, 10.686, 16.424], [-0.112, 9.721, 11.919], [8.241, 0.336, 12.241], [3.436, 8.464, 17.94], [0.702, 1.113, 17.946], [4.364, 4.371, 17.351], [4.681, 9.659, 15.599], [6.39, 3.53, 14.986], [2.45, 4.049, 15.126], [10.513, 4.327, 13.842], [8.379, 8.257, 16.219], [1.279, 9.972, 13.939], [3.045, 6.165, 16.152], [2.992, 4.2, 11.592], [4.822, 9.506, 10.804], [0.45, 4.434, 11.532], [2.312, 10.066, 16.133], [6.124, 1.424, 12.871]]}, "notes_on_the_results": {"known_limit": "Where our DFT code holds a lanthanide's 4f shell in the core, it uses pslibrary's PAW files with an added f projector. That projector was set by agreement with VASP, so a repeat in VASP isn't wholly independent. "}, "run_times": ["melt and quench of 2 cells with the learned potential PET-MAD, 64 runs (164 atoms): 2,032 to 6,404 s each on 4 vCPUs (AMD EPYC, Intel Xeon).", "r²SCAN relaxation in our DFT code, 127 runs (164 atoms): 385 to 2,608 s each on 16 vCPUs (AMD EPYC, Intel Xeon).", "HSE06 single point in our DFT code, 4 runs (164 atoms): 927 to 1,540 s each on 16 vCPUs (AMD EPYC)."]}